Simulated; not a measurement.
{"formula": "Ba4Te3Se", "space_group": "Pmmm", "property": "Bader charges", "method": {"name": "r²SCAN+rVV10, with Bader's analysis of the density", "program": "our DFT code", "known_error": "In our tests on over 100 crystals, our DFT code's and VASP's mean charges of an element differed by 0.01 e in the median, and by about 0.3 e at most, in perchlorates, where our DFT code's match a calculation with all the electrons."}, "notes": ["A Bader charge is not an oxidation state: in a salt it's usually smaller, and in an alloy it also counts how the atoms share the space.", "Our own script averages the atoms' charges, and gives any maximum of the density on a bond between two like atoms of a non-metal or metalloid to those atoms.", "The values leave out spin–orbit coupling.", "The remaining notes are on the crystal's structure and ground state.", "The gap in r²SCAN+rVV10 is typically 20 to 30% too narrow, by our tests.", "With spin–orbit coupling a gap in r²SCAN+rVV10 is usually too narrow, so it needn't be nearer the real one than the gap without."], "values": {"mean_charges_e": {"Ba": 1.42, "Te": -1.41, "Se": -1.46}, "mean_basin_volumes_Å3": {"Ba": 29.6, "Te": 55.2, "Se": 47.5}}, "structure": {"cell": {"a": 4.881, "b": 6.93, "c": 9.795}, "sites": [["Ba", "1a", 0, 0, 0], ["Ba", "1c", 0, 0, 0.5], ["Ba", "2t", 0.5, 0.5, 0.2628], ["Te", "1e", 0, 0.5, 0], ["Te", "2s", 0.5, 0, 0.2519], ["Se", "1g", 0, 0.5, 0.5]], "relaxed_in": "r²SCAN+rVV10", "starting_structure": "a calculated one from the Open Quantum Materials Database"}, "ground_state": {"method": "r²SCAN+rVV10", "program": "our DFT code", "energy_above_hull_meV_per_atom": 17, "magnetic_order": "none"}, "run_times": {"this_property": ["Our DFT code, r²SCAN+rVV10 single point with Bader charges (8 atoms, 120 k-points): 25 s on 4 vCPUs (AMD EPYC)."]}}